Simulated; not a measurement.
{"formula": "TlHF3", "space_group": "C2/c", "property": "refractive index and optical absorption", "method": {"name": "r²SCAN by independent particles, moved to HSE06's gap, without excitons, local fields, phonons or spin–orbit coupling", "program": "dft", "known_error": "In our tests on 54 crystals with direct gaps over 1.2 eV, it missed the refractive index measured below the gap by 3% on average, while Abbe numbers were about a quarter too high, and absorption near the edge was often only half the measured."}, "notes": ["If p, d or f levels of Tl form a band edge, spin–orbit coupling mixes them, which can brighten a weak or forbidden transition, though not one that parity forbids, and can shrink the spread between polarisations.", "The onsets share the error of HSE06's gap. In our tests on 150 semiconductors to which it gave 1 to 4 eV, HSE06 missed the measured gap by 0.3 eV on average, and was up to about 1 eV too narrow in ionic ones.", "Coordinates of k are in the reciprocal axes of the conventional cell.", "The remaining notes are on the crystal's structure and ground state.", "The gap of a halide in r²SCAN is typically 25 to 35% too narrow, by our tests."], "structure": {"cell": {"a": 9.312, "b": 10.395, "c": 5.688, "beta": 106.37}, "sites": [["Tl", "4e", 0, 0.0951, 0.25], ["Tl", "4e", 0, 0.6062, 0.25], ["H", "8f", 0.251, 0.2, 0.778], ["F", "8f", 0.1162, 0.2888, 0.0996], ["F", "8f", 0.1378, 0.202, 0.6766], ["F", "8f", 0.1413, 0.4592, 0.5279]], "relaxed_in": "r²SCAN", "starting_structure": "a calculated one from the Alexandria database"}, "values": {"refractive_index_at_long_wavelengths": 1.74, "electronic_permittivity": 3.03, "refractive_index_at_589_nm": 1.8, "refractive_index_at_589_nm_by_polarisation": {"perpendicular to the bc plane": 1.74, "along b": 1.8, "along c": 1.87}, "birefringence_at_long_wavelengths": 0.093, "birefringence_at_589_nm": 0.128, "abbe_number": null, "onset_of_direct_absorption_at_1_per_μm_eV": 2.71, "onset_above_band_gap_eV": 0.04, "onset_of_direct_absorption_at_10_per_μm_eV": 4.19, "direct_absorption_at_589_nm_per_μm": 0, "efficiency_of_an_ideal_solar_cell_0.5_μm_thick_by_direct_absorption_percent": 7.9}, "ground_state": {"method": "r²SCAN", "program": "dft", "energy_above_hull_meV_per_atom": 47, "magnetic_order": "none"}, "notes_on_the_results": {"notes": ["Every transition is moved up by 0.60 eV, which makes the least direct gap 2.71 eV, as in HSE06. The band gap in HSE06 is 2.67 eV, and without phonons nothing is absorbed between the two.", "The transition across r²SCAN's least direct gap, at a point near k = (0.23, 0, −0.01), is weak: its Kane energy 2|p|²/m is 0.32 eV, as a mean over polarisations. The first transition at that point whose mean Kane energy is 1 eV or more lies 2.97 eV higher.", "Some polarisation reaches 1 per μm at 2.71 eV, and at 4.14 eV all of them do, a spread of 1.43 eV. The first polarisation lies along b and the last nearly perpendicular to the bc plane, 90° apart. In between, the strongest absorption falls back to 2.0 per μm, at 4.09 eV.", "Up to 10 eV, the mean ε₂, smoothed by 0.1 eV, has peaks of 0.57 at 3.1 eV, 2.0 at 4.4 eV, 3.5 at 5.8 eV and 5.2 at 7.9 eV.", "The mean index rises by 0.0779 from 656 to 486 nm, for an Abbe number of 10.3, which doesn't count, since the crystal absorbs at or near those wavelengths.", "Sunlight (AM1.5G) offers 4.3 mA/cm² above the band gap of 2.67 eV, of which a film 500 nm thick on a mirror, with no reflection at its front, absorbs 3.6. With only the radiative loss of a perfect absorber with that gap, a film's efficiency would be 7.9%."]}, "run_times": {"this_property": ["HSE06 single point with band energies (20 atoms, 45 k-points, bands at 4 k-points): 20 s on 16 vCPUs (Intel Xeon).", "r²SCAN single point with independent-particle optics (20 atoms, 75 k-points, 128 bands, k·p interpolation between the k-points): 62 s on 4 vCPUs (Intel Xeon).", "r²SCAN single point with independent-particle optics (20 atoms, 75 k-points, 1 k-point for the optics, 29 empty bands): 21 s on 4 vCPUs (Intel Xeon).", "Together these used 11 vCPU-minutes."]}}